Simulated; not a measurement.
{"formula": "Au4Sb", "space_group": "I4/m", "property": "relaxed structure and formation energy", "method": {"name": "r²SCAN", "program": "our DFT code", "known_error": "On compounds other than oxides and halides in our tests, it missed measured formation enthalpies by 0.06 eV per atom and volumes by 1.6% on average. Its competing phases and elements may have used any of our builds. Put on one zero, their energies agreed within 0.13 meV per atom in nine of ten, but about one magnetic run in fifty ended in another state."}, "notes": ["A learned potential took the relaxation's first steps, and DFT finished it. No distortion of lower symmetry was looked for, except any that an order of spins or orbitals brings, so the crystal may be unstable against one.", "The values with spin–orbit coupling rest on a further run, with no atom moved. All the others leave it out. In our tests on six compounds, our DFT code and VASP differed by 0.01 eV per atom on average in the coupling's effect on the formation energy.", "The hull is built from a list of measured and predicted phases of these elements, in the same method. Most of those were relaxed by a learned potential and then loosely by DFT, which in a few left the potential's cell as it was.", "In our tests the cohesive energies of 22 transition metals missed by 0.4 eV per atom on average, and a compound carries its elements' errors in proportion.", "The states at the Fermi level are averaged over about 0.1 eV.", "The formation energy is relative to fcc Au and rhombohedral Sb.", "Our list of phases has no other structure of this formula, so none was compared."], "structure": {"cell": {"a": 6.841, "c": 4.067}, "sites": [["Au", "8h", 0.1922, 0.3945, 0], ["Sb", "2a", 0, 0, 0]], "relaxed_in": "r²SCAN", "before_relaxation": {"source": "a calculated one from the Alexandria database", "space_group": "I4/m", "cell": {"a": 6.792, "c": 4.23}, "sites": [["Au", "8h", 0.1956, 0.3994, 0], ["Sb", "2a", 0, 0, 0]]}}, "values": {"formation_energy_eV_per_atom": 0.089, "energy_above_hull_meV_per_atom": 107, "cohesive_energy_eV_per_atom": 3.16, "band_gap_eV": 0.0, "states_at_fermi_level_per_eV_per_atom": 0.26, "unenhanced_sommerfeld_coefficient_mJ_per_K2_per_mol_of_atoms": 0.62, "density_g_per_cm3": 15.88, "volume_Å3_per_atom": 19.03, "magnetic_order": "none", "formation_energy_with_spin_orbit_eV_per_atom": 0.101, "band_gap_with_spin_orbit_eV": 0.0, "states_at_fermi_level_with_spin_orbit_per_eV_per_atom": 0.28, "dimensions_of_bonding": 3, "is_polar": false, "nearest_neighbours_Å": {"Au–Au": 2.94, "Au–Sb": 3.0}, "neighbours": {"Au": "9 Au (6 at 2.94, 1 at 3.00 and 2 at 3.15 Å) and 3 Sb (1 at 3.00 and 2 at 3.01 Å) [cuboctahedron]", "Sb": "12 Au (4 at 3.00 and 8 at 3.01 Å) [cuboctahedron]"}, "lowest_mixture_of_other_formulas": [{"formula": "Au", "share_of_atoms": 0.7}, {"formula": "AuSb2", "space_group": "Pa-3", "share_of_atoms": 0.3, "formation_energy_eV_per_atom": -0.059, "structure_is_from": "the Materials Project"}], "energy_above_that_mixture_meV_per_atom": 107}, "notes_on_the_results": {"notes": ["The relaxed crystal is itself among the listed phases, one from Alexandria.", "No lower state came from starting with parallel or opposed spins."]}, "run_times": {"relaxation_and_ground_state": ["The learned potential PET-MAD, first guess at the structure, which DFT may not use (5 atoms): 12 s on 4 vCPUs (Intel Xeon).", "Our DFT code, r²SCAN single point, 8 runs: from 6 s (5 atoms, 320 k-points, light settings) to 19 s (10 atoms, 160 k-points, spin-polarised, light settings) on 4 vCPUs (AMD EPYC), summing to 86 s.", "Our DFT code, r²SCAN single point, 2 runs (10 atoms, spin-polarised, light settings): 7 s (160 k-points) and 12 s (180 k-points) on 16 vCPUs (AMD EPYC).", "Our DFT code, r²SCAN relaxation (5 atoms, 384 k-points, 6 steps): 16 s on 4 vCPUs (AMD EPYC).", "Our DFT code, r²SCAN single point with band energies (5 atoms, 500 k-points, bands at 366 k-points): 14 s on 4 vCPUs (AMD EPYC).", "Our DFT code, r²SCAN single point with density of states (5 atoms, 7×7×7 k-mesh, 14×14×14 k-mesh for the density of states): 11 s on 4 vCPUs (AMD EPYC).", "Our DFT code, r²SCAN+SOC single point with density of states (5 atoms, 7×7×7 k-mesh, 14×14×14 k-mesh for the density of states): 21 s on 16 vCPUs (AMD EPYC).", "Together these used 20 vCPU-minutes."]}}